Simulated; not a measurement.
{"material": "amorphous B₅₀Si₅₀ oxynitride with 8% N", "nominal_atomic_percent": {"B": 18.64, "N": 5.02, "O": 57.71, "Si": 18.64}, "how_its_cells_were_made": "The learned potential PET-MAD-S 1.6 cooled 6 melts of about 102 atoms (starting temperature 4200 to 4500 K) at 120 K/ps, with its pressure corrected to DFT's, to 45% of their starting temperature, and then to 300 K in a few ps. VASP, in r²SCAN+rVV10 without spin, then relaxed each glass's atoms and volume at 0 K. Springs kept the hot anions from pairing. So fast a quench leaves more disorder than a real glass has, and the composition may really crystallise or unmix.", "caution": "Some of these results are doubtful; see the notes after them.", "cell": "Number 2 of 6. One cell's values scatter about the glass's.", "atoms_in_the_cell": {"B": 19, "N": 5, "O": 59, "Si": 19}, "structure": {"method": "A learned potential's quench, last relaxed in r²SCAN+rVV10 by our DFT code.", "cubic_cell_side_angstrom": 11.263, "positions_angstrom": {"B": [[10.34, 3.92, 1.5], [5.28, 1.83, 6.87], [2.74, 5.4, 10.4], [2.77, 0.43, 2.45], [1.8, 1.83, 9.52], [1.57, 6.77, 10.28], [2.14, 2.38, 4.92], [9.3, 7.07, 7.03], [7.98, 5.89, 8.67], [4.48, 3.29, 4.91], [6.21, 8.56, 0.35], [8.73, 8.54, 2.85], [2.39, 4.83, 2.59], [1.7, 9.08, 7.06], [5.66, 5.48, 4.37], [10.66, 5.59, 3.48], [11.2, 0.28, 9.67], [4.49, 0.15, 3.1], [4.54, 3.69, 11.08]], "N": [[7.96, 6.65, 7.5], [2.1, 3.75, 1.94], [8.07, 5.27, 9.77], [3.21, 10.9, 3.63], [9.95, 0.3, 8.92]], "O": [[2.33, 6.32, 0.12], [9.92, 4.21, 0.24], [5.06, 9.66, 7.93], [3.59, 4.38, 10.39], [10.52, 5.24, 4.8], [9.03, 9.17, 1.69], [7.34, 5.06, 1.94], [1.99, 2.16, 6.25], [2.57, 5.89, 3.32], [6.25, 7.33, 0.93], [10.16, 4.84, 2.49], [10.87, 2.38, 7.41], [3.39, 2.62, 4.41], [0.99, 4.5, 6.73], [5.18, 4.2, 0.91], [0.54, 1.47, 9.93], [8.97, 9.22, 4.01], [2.19, 8.45, 3.71], [2.88, 1.08, 9.85], [1.06, 2.41, 4.09], [1.25, 6.76, 5.51], [8.14, 7.31, 2.87], [9.14, 2.85, 9.37], [4.96, 2.49, 10.62], [5.17, 7.22, 7.09], [7.96, 0.35, 2.16], [10.91, 2.7, 1.79], [7.79, 1.43, 4.58], [4.03, 0.73, 1.92], [9.72, 8.93, 9.39], [6.55, 9.68, 1.08], [6.42, 5.62, 5.5], [5.17, 2.89, 6.0], [0.69, 7.77, 10.21], [1.98, 5.86, 9.31], [5.33, 0.05, 9.9], [8.58, 10.78, 11.01], [5.73, 0.24, 3.59], [10.39, 6.26, 7.24], [6.57, 2.58, 2.55], [9.48, 8.21, 6.34], [4.18, 9.1, 5.44], [2.8, 8.42, 7.54], [1.61, 0.97, 2.04], [8.41, 1.7, 7.14], [7.46, 10.17, 8.76], [0.53, 10.37, 10.05], [5.69, 6.43, 3.38], [1.88, 2.92, 8.7], [5.85, 8.71, 10.3], [7.02, 8.25, 5.57], [4.64, 1.89, 8.06], [4.84, 4.41, 4.2], [6.09, 0.78, 6.56], [8.23, 10.57, 6.09], [1.74, 9.82, 5.89], [0.56, 9.03, 7.79], [7.56, 3.15, 0.17], [0.12, 6.74, 3.15]], "Si": [[0.15, 5.7, 6.1], [4.46, 1.37, 9.58], [8.68, 3.89, 10.51], [1.52, 7.02, 3.92], [0.08, 8.97, 9.34], [4.32, 8.6, 6.98], [8.89, 10.34, 9.48], [1.08, 3.0, 7.29], [6.84, 6.56, 2.24], [6.62, 6.93, 6.42], [9.6, 1.83, 8.23], [5.92, 9.97, 9.24], [7.64, 0.8, 6.07], [7.02, 1.17, 3.19], [1.12, 2.48, 2.44], [8.04, 10.35, 1.18], [6.66, 3.7, 1.39], [8.4, 9.09, 5.5], [2.83, 9.62, 4.67]]}}, "density": {"method": "The volume that VASP's r²SCAN+rVV10 gave after the learned potential's quench.", "known_error": "It was 4% from the measured density (root mean square) in 45 oxide glasses and dense films.", "g_per_cm3": 2.04}, "thermal_conductivity": {"method": "Calculated by the harmonic theory of Allen and Feldman, in r²SCAN+rVV10 without spin, by our plane-wave PAW DFT code. That relaxed the cell's atoms again at its volume, to 0.003 eV/Å, and found its force constants by perturbation theory, at 500 eV and Γ. They were interpolated to 4×4×4 wavevectors, with the long-ranged forces of the Born charges. A mode's diffusivity sums its couplings to the others by the heat flux, and we gave that sum's delta function a Gaussian's standard deviation of 1.8 meV, which is four spacings of the lower half of the modes. The modes have Bose–Einstein statistics, and the structure is frozen at every temperature. Anharmonicity, the long free paths of sound waves, any electrons' heat and a film's interfaces are left out.", "known_error": "It usually reads low, and it failed its check on films. For about 55 bulk oxide glasses at room temperature, it gave a median 0.8 of the measured value, and 0.65 to 1.1 for eight in ten. About a quarter of those were measured as diffusivities, which we multiplied by our own heat capacities. For 19 oxide and nitride films the median was 0.8 too, but that range was 0.5 to 1.6, and it predicted the changes between one laboratory's films no better than assuming none. In–Zn and In–Ga–Zn oxides read 0.45 to 0.75, and no oxide of Hf or Zr could be checked. Other temperatures are nearly unchecked, and the cold values can be much lower still, as Si₃N₄'s was at 100 K.", "at_300_k_w_per_m_k": 0.763, "along_x_y_and_z_at_300_k_w_per_m_k": [0.635, 0.857, 0.796], "by_temperature_w_per_m_k": {"100 K": 0.39, "150 K": 0.529, "200 K": 0.629, "250 K": 0.705, "300 K": 0.763, "400 K": 0.846, "500 K": 0.902, "600 K": 0.94}}, "dielectric_response": {"method": "Perturbation theory in r²SCAN+rVV10 by our DFT code, on a shifted 2×2×2 mesh, with the ions' part from the harmonic modes at Γ. One soft mode can dominate that part in a cell.", "known_error": "These weren't themselves checked against measurements. In 356 oxide cells both constants were a median 2% above those of a method in VASP, whose static constant erred by about 25% against measured oxides. That one was 1.6 to 1.8 times too high for five of nine films with much La or Zr, and only 0.4 to 0.6 of the four highest measured constants, those of Nb₂O₅, SrTa₂O₆, LaLuO₃ and a bismuth borate.", "electronic_dielectric_constant": 2.2, "static_dielectric_constant": 3.6, "mean_born_charges_e": {"B": 2.06, "N": -1.76, "O": -1.57, "Si": 3.27}}, "notes_on_the_results": {"caution": ["In this cell, as last relaxed in r²SCAN+rVV10 by our DFT code, boron has only two neighbours within 2 Å at 2 of 19 sites. The learned potential's fast quench often leaves such atoms, which a real glass needn't have. In r²SCAN+rVV10, cells with them typically have a harmonic mode at 1,800 to 2,100 cm⁻¹, which cells without them lack."]}, "run_times": ["r²SCAN+rVV10 relaxation, perturbation theory with a field and Allen–Feldman sums in our DFT code (102 atoms): 441 s on 16 vCPUs (AMD EPYC)."]}